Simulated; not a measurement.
{"formula": "Fe2P3Se", "space_group": "Pm", "property": "orbital make-up of the electronic states", "method": {"name": "r²SCAN, with Löwdin's projections of the states", "program": "our DFT code", "known_error": "In our tests on 61 crystals, our DFT code and VASP agreed within 0.05 eV on a centre and 1 point on a share nine times in ten, but another choice of orbitals often changes a share by 10 to 60% of itself, and typically moves a centre by 0.1 eV, or by 0.3 for an early metal's d and 0.7 for a metal's p."}, "notes": ["Our DFT code projects the states on free atoms' orbitals, made orthogonal by Löwdin's method, and our own script averages over energy, so counts and shares are approximate.", "A shell's centre is the mean energy of the middle 80% of its filled states, over all its element's atoms, and its marks are the means around their 10% and 90% points. Its count includes its share of the bonds, so a formally empty shell has one too.", "Energies are from the Fermi level, and states are counted down to −12 eV, or −17 for P 3p and Se 4p. A shell may have gaps between its marks, so its centre is a mean and needn't be a level. Weight in a distant band can pull a mark far out, and the centre too.", "Densities of states are of both spins, and are converged to about 5%, except beside narrow peaks and in dips. Those at the Fermi level are averaged over about 0.1 eV, so beside a steep edge they take in its tail.", "The rest of the states lies in shells that aren't named, such as most elements' outer s, or in no orbital, as between the atoms. Most metals' empty p shells aren't projected on, so their neighbours' counts and shares take in part of that weight.", "These states are calculated without spin–orbit coupling, which would split Se 4p.", "The remaining notes are on the crystal's structure and ground state.", "r²SCAN can give a metal moments that are too large, or that the real one lacks, and can choose the wrong order."], "structure": {"cell": {"a": 4.899, "b": 2.954, "c": 5.69, "beta": 90.32}, "sites": [["Fe", "1a", 0, 0, 0], ["Fe", "1b", 0.4873, 0.5, 0.5105], ["P", "1a", 0.1655, 0, 0.3773], ["P", "1a", 0.8159, 0, 0.6322], ["P", "1b", 0.2984, 0.5, 0.859], ["Se", "1b", 0.6645, 0.5, 0.1313]], "relaxed_in": "r²SCAN", "starting_structure": "a calculated one from the Open Quantum Materials Database"}, "values": {"filled_shells": {"Fe 3d": {"electrons_per_atom": 7.0, "centre_eV": -1.99, "lower_mark_eV": -4.6, "upper_mark_eV": -0.7}, "P 3p": {"electrons_per_atom": 3.4, "centre_eV": -3.99, "lower_mark_eV": -8.5, "upper_mark_eV": -1.4}, "Se 4p": {"electrons_per_atom": 4.2, "centre_eV": -4.83, "lower_mark_eV": -8.5, "upper_mark_eV": -1.8}}, "states_at_the_fermi_level_per_eV_per_atom": 0.16, "mean_states_per_eV_per_atom_in_ranges_from_the_fermi_level": {"−1.5 to 0 eV": 0.86, "−0.3 to 0 eV": 0.18, "0 to 0.3 eV": 0.16, "0 to 1.5 eV": 0.26}, "shares_at_the_fermi_level_percent": {"Fe 3d": 59, "P 3p": 23, "Se 4p": 13, "the rest": 5}, "states_at_the_fermi_level_per_eV_per_atom_of_its_element": {"Fe 3d": 0.29, "P 3p": 0.075, "Se 4p": 0.12}}, "ground_state": {"method": "r²SCAN", "program": "our DFT code", "energy_above_hull_meV_per_atom": 75, "magnetic_order": "ferrimagnetic"}, "notes_on_the_results": {"notes": ["Within 1.5 eV of the Fermi level the density of states, per eV and atom and averaged over about 0.1 eV, is highest (1.46) at −1.35 eV. Within 1.5 eV of the Fermi level it is lowest (0.12) at +0.80 eV."]}, "run_times": {"this_property": ["Our DFT code, r²SCAN single point with density of states (6 atoms, 504 k-points, 3,696-point k-mesh for the density of states, spin-polarised): 2.5 min on 16 vCPUs (Intel Xeon)."]}}